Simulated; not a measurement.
{"molecule": "PdS", "what": "How palladium monosulfide ionises, takes up an electron and breaks into ions, in the gas", "formula": "PdS", "about": "Each species is calculated as one molecule in vacuum, in its lowest form found. Molecules are chosen to fill series, and some have never been made.", "series": ["The ions of MS, in the gas", "Ions by the loss of S from MS, in the gas"], "method": {"program": "PySCF 2.15.1, with density fitting. Our own code converges most of its orbitals, by direct minimisation, moves the atoms, and does some of its sums in a faster order.", "structures": "Relaxed in ωB97X-D3(BJ) and def2-TZVP (def2-SVP on C and H past 12 atoms), with core potentials beyond Kr, and with diffuse s and p functions for an anion. Differences of its forces gave the harmonic vibrations. Hirshfeld's charges and spins rest on spherical, spin-restricted Hartree–Fock atoms in their ground configurations, with fractional fillings.", "search": "A neutral's shapes, conformers and spins were searched with the learned potential OrbMol-v2, and then with DFT. Each ion was relaxed in its likely spins, first in def2-SVP, from the neutral's structure, from forms that the potential proposed and, with up to 8 atoms, from stretched and bent ones. It's the lowest form that any start reached, even if its bonds changed. Other isomers weren't searched for, and may lie lower.", "energies": "Differences of single points on those structures, with all electrons and scalar relativity (X2C), in x2c-TZVPPall with diffuse s, p and d functions (on H, x2c-TZVPall with a diffuse s). Each electronic state is the lowest found in ωB97X-D3(BJ), and the other methods start from it. Open shells are unrestricted, and so is a singlet where that was found to lower it. The main method is ωB97M-V, whose VV10 term is added after convergence, and B2GP-PLYP is a double hybrid. Each species has the spin that is lowest in ωB97M-V, unless all three other functionals put another lower. PBE0, and r²SCAN more so, tend to spread a hole or an extra electron too widely, which makes such ions too stable. An anion counts only if it holds its electron, in ωB97M-V and at its own structure, since the energy of one that doesn't depends on the basis.", "CCSD(T)": "On BHandHLYP's determinant of the same state, in x2c-QZVPPall with diffuse s to f functions (on H, x2c-TZVPPall with diffuse s and p). The empty orbitals are cut to the natural ones with fillings over about 10⁻⁴, and MP2 adds the rest. The valence is correlated, with the outer core of groups 1 to 12 and the filled d shell of groups 13 and 14. It isn't extrapolated to a complete basis.", "shared_terms": "Every method's value includes the same spin–orbit shift, from two-component X2C with Boettger's screening, in a split-valence basis, with 30% exact and 70% non-collinear Slater exchange, whose spin part is scaled where a transition metal's spin would otherwise change. In tests that scaling itself lowered a state by up to 0.14 eV (2% of an ionisation energy), and which states had it isn't recorded. The shift can also miss much of a degenerate level's lowering, which matters most in small radicals of heavy metals. Adiabatic values and thresholds are for 0 K, with the same unscaled zero-point energies. Vertical ones have none. An affinity is positive where the anion lies below the neutral."}, "checks_against_measurements": ["On 24 measured vertical ionisation energies of transition metals' compounds (d⁰ and d¹⁰ halides and oxides, metallocenes and two carbonyls), ωB97M-V is off by a mean of 0.22 eV (2.3%), which passes the limit of 5% that was set beforehand, as do its trends. It had no case like this one, so this counts as unchecked.", "On 23 measured adiabatic ionisation energies of transition metals' compounds (small oxides, carbonyls, Cp compounds and three monofluorides), ωB97M-V is off by a mean of 0.22 eV (2.9%), which passes the limit of 5% that was set beforehand, as do its trends. It had no case like this one, so this counts as unchecked.", "On 36 measured adiabatic electron affinities of transition metals' compounds (mostly oxides and carbonyls, with only two halides), ωB97M-V is off by a mean of 0.20 eV (9.8%), which passes the limit of 12% that was set beforehand, as do its trends. It had no case like this one, so this counts as unchecked.", "On 14 measured vertical detachment energies (two thirds of them of metal halides' closed-shell anions), ωB97M-V is off by a mean of 0.13 eV (2.7%), but that is too few to judge. It gave no value for 1 more. Its mean signed error is -2.0%, and its largest is 0.22 eV. Its differences between related molecules are 17% off, and 5 of the 5 that are clearly not zero have the right sign. The other methods' mean errors are PBE0-D3(BJ) 11.1% on 14, r²SCAN-D4 15.0% on 14, B2GP-PLYP-D3(BJ) 5.4% on 14, CCSD(T) 1.2% on 14.", "On 16 measured thresholds of dissociative ionisation (of halomethanes, three hydrides and three carbonyls), ωB97M-V is off by a mean of 0.25 eV (2.1%), which passes the limit of 3% that was set beforehand, as do its trends. It had no case like this one, so this counts as unchecked.", "Vertical affinities and the other thresholds have no check of their own."], "check_of_the_search": "120 of these molecules, of up to 25 atoms, were drawn at random and calculated again from other starts, with twice the search. Of 63 main-group ones, 59 kept their ionisation energies and adiabatic affinity within 0.05 eV (about 0.5% of an ionisation energy), and in 1 a value changed by over 0.2 eV or only one search found the ion. Of 57 with a transition metal, 54 kept their ionisation energies and adiabatic affinity within 0.05 eV (about 0.5% of an ionisation energy), and in none a value changed by over 0.2 eV or only one search found the ion.", "check_in_a_second_code": "Psi4 1.11 repeated ωB97M-V's single points for 56 small molecules drawn at random, from its own first guess and with no search for the electronic state. Of 99 adiabatic ionisation energies and affinities, 88 agree within 0.02 eV (about 0.2% of an ionisation energy, or 1% of an affinity), and 9 differ by over 0.1 eV. In 8 of those Psi4's total energies are the higher, as they would be if it stopped in a higher state. The median difference is 0.3 meV. ", "doubts": ["Some of these results are doubtful; see the notes after them."], "ionisation": {"vertical_ionisation_energy": {"eV": {"ωB97M-V": 8.43, "PBE0-D3(BJ)": 8.51, "r²SCAN-D4": 8.61, "B2GP-PLYP-D3(BJ)": 8.79, "CCSD(T)": 8.59}, "agreement": "They agree on its sign, and span 0.36 eV (4% of ωB97M-V's).", "of_which_eV": {"spin–orbit": 0.01}}, "adiabatic_ionisation_energy": {"eV": {"ωB97M-V": 8.42, "PBE0-D3(BJ)": 8.5, "r²SCAN-D4": 8.61, "B2GP-PLYP-D3(BJ)": 8.8, "CCSD(T)": 8.59}, "agreement": "They agree on its sign, and span 0.38 eV (5% of ωB97M-V's).", "of_which_eV": {"zero-point": -0.01, "spin–orbit": 0.0}}, "the_ion's_relaxation_from_the_neutral's_structure_in_ωB97M-V_eV": -0.01, "the_orbital_that_is_emptied_in_ωB97M-V": {"percent_on": {"Pd 4d": 49, "S 3p": 37, "Pd 5s": 7, "beyond the free atoms' filled and partly filled shells": 7}, "rms_radius_Å": 1.6, "without_that_electron_it_is_a": "quartet"}}, "attachment": {"vertical_electron_affinity": {"eV": {"ωB97M-V": 1.86, "PBE0-D3(BJ)": 1.83, "r²SCAN-D4": 1.85, "B2GP-PLYP-D3(BJ)": 1.86, "CCSD(T)": 1.94}, "agreement": "They agree on its sign, and span 0.11 eV (6% of ωB97M-V's).", "of_which_eV": {"spin–orbit": 0.05}}, "adiabatic_electron_affinity": {"eV": {"ωB97M-V": 1.89, "PBE0-D3(BJ)": 1.85, "r²SCAN-D4": 1.86, "B2GP-PLYP-D3(BJ)": 1.86, "CCSD(T)": 1.95}, "agreement": "They agree on its sign, and span 0.10 eV (5% of ωB97M-V's).", "of_which_eV": {"zero-point": 0.0, "spin–orbit": 0.05}}, "anion's_vertical_detachment_energy": {"eV": {"ωB97M-V": 1.9, "PBE0-D3(BJ)": 1.87, "r²SCAN-D4": 1.88, "B2GP-PLYP-D3(BJ)": 1.88, "CCSD(T)": 1.97}, "agreement": "They agree on its sign, and span 0.10 eV (5% of ωB97M-V's).", "of_which_eV": {"spin–orbit": 0.05}}, "the_ion's_relaxation_from_the_neutral's_structure_in_ωB97M-V_eV": -0.03, "the_extra_electron's_orbital_in_the_relaxed_anion_in_ωB97M-V": {"percent_on": {"S 3p": 70, "Pd 4d": 27}, "rms_radius_Å": 1.8, "without_that_electron_it_is_a": "triplet"}}, "breaking": {"a_threshold_is": "The least energy that an electron has to bring, for two parts at rest in their lowest forms. An ion can appear later than that, since no barrier or rate of breaking is calculated, and attachment happens only at the molecule's resonances, which aren't calculated either. A negative threshold means that the step gives out energy. To break a bond into neutrals or an ion pair, an electron usually has to excite the molecule first, which can take several eV more than the energy given. Only the breaks that are listed were calculated, and another, such as one within a ligand or the loss of H2 or HX, may need less.", "breaks": [{"parts": [{"species": "Pd", "name": "palladium atom", "spins": {"Pd": "singlet", "Pd⁺": "doublet", "Pd⁻": "doublet"}, "in_ωB97M-V_eV": {"adiabatic ionisation energy": 8.28, "adiabatic electron affinity": 0.2}}, {"species": "S", "name": "sulfur atom", "spins": {"S": "triplet", "S⁺": "quartet", "S⁻": "doublet"}, "in_ωB97M-V_eV": {"adiabatic ionisation energy": 10.38, "adiabatic electron affinity": 2.13}}], "thresholds": [{"bond dissociation energy at 0 K": "PdS → Pd + S", "eV": {"ωB97M-V": 2.31, "PBE0-D3(BJ)": 2.75, "r²SCAN-D4": 3.33, "B2GP-PLYP-D3(BJ)": 2.72, "CCSD(T)": 2.67}, "agreement": "They agree on its sign, and span 1.02 eV (44% of ωB97M-V's).", "of_which_eV": {"zero-point": -0.03, "spin–orbit": 0.02}}, {"dissociative ionisation": "e⁻ + PdS → Pd⁺ + S + 2 e⁻", "eV": {"ωB97M-V": 10.6, "PBE0-D3(BJ)": 11.04, "r²SCAN-D4": 11.65, "B2GP-PLYP-D3(BJ)": 11.04, "CCSD(T)": 10.9}, "agreement": "They agree on its sign, and span 1.05 eV (10% of ωB97M-V's).", "of_which_eV": {"zero-point": -0.03, "spin–orbit": -0.13}, "dissociation_energy_of_PdS⁺_into_these_in_ωB97M-V_eV": 2.18}, {"dissociative ionisation": "e⁻ + PdS → Pd + S⁺ + 2 e⁻", "eV": {"ωB97M-V": 12.7, "PBE0-D3(BJ)": 13.15, "r²SCAN-D4": 13.7, "B2GP-PLYP-D3(BJ)": 12.99, "CCSD(T)": 12.92}, "agreement": "They agree on its sign, and span 1.00 eV (8% of ωB97M-V's).", "of_which_eV": {"zero-point": -0.03, "spin–orbit": 0.03}, "dissociation_energy_of_PdS⁺_into_these_in_ωB97M-V_eV": 4.28}, {"dissociative attachment": "e⁻ + PdS → Pd⁻ + S", "eV": {"ωB97M-V": 2.11, "PBE0-D3(BJ)": 2.18, "r²SCAN-D4": 2.55, "B2GP-PLYP-D3(BJ)": 2.27, "CCSD(T)": 2.13}, "agreement": "They agree on its sign, and span 0.44 eV (21% of ωB97M-V's).", "of_which_eV": {"zero-point": -0.03, "spin–orbit": 0.02}, "dissociation_energy_of_PdS⁻_into_these_in_ωB97M-V_eV": 4.0}, {"dissociative attachment": "e⁻ + PdS → Pd + S⁻", "eV": {"ωB97M-V": 0.19, "PBE0-D3(BJ)": 0.68, "r²SCAN-D4": 1.2, "B2GP-PLYP-D3(BJ)": 0.72, "CCSD(T)": 0.65}, "agreement": "They agree on its sign, and span 1.01 eV (532% of ωB97M-V's).", "of_which_eV": {"zero-point": -0.03, "spin–orbit": 0.01}, "dissociation_energy_of_PdS⁻_into_these_in_ωB97M-V_eV": 2.07}, {"ion pair": "e⁻ + PdS → Pd⁺ + S⁻ + e⁻", "eV": {"ωB97M-V": 8.47, "PBE0-D3(BJ)": 8.97, "r²SCAN-D4": 9.52, "B2GP-PLYP-D3(BJ)": 9.04, "CCSD(T)": 8.87}, "agreement": "They agree on its sign, and span 1.05 eV (12% of ωB97M-V's).", "of_which_eV": {"zero-point": -0.03, "spin–orbit": -0.15}}]}], "notes": ["In ωB97M-V the lowest dissociative ionisation here is e⁻ + PdS → Pd⁺ + S + 2 e⁻, at 10.60 eV. It's the lowest in the other methods too.", "In ωB97M-V the lowest dissociative attachment here is e⁻ + PdS → Pd + S⁻, at 0.19 eV. It's the lowest in the other methods too."]}, "structures": [{"species": "PdS", "spin": "triplet", "⟨S²⟩_in_ωB97M-V": 2.02, "spins_relaxed": ["singlet", "triplet", "quintet"], "electronic_energies_of_other_low_spins_over_this_one_eV": {"singlet": {"ωB97M-V": 0.28, "PBE0-D3(BJ)": 0.39, "r²SCAN-D4": 0.53, "B2GP-PLYP-D3(BJ)": 0.68, "note": "This is a mixture of spins (⟨S²⟩ is 1.01 in ωB97M-V), so the pure singlet's gap may differ much. It's probably about twice as large."}}, "starts_relaxed": {"by the learned potential": 26, "by DFT": 9}, "in_ωB97X-D3(BJ)": {"parts": [{"part": "Pd", "count": 1, "Hirshfeld_charge_e": 0.26, "Hirshfeld_spin": 0.67}, {"part": "S", "count": 1, "distances_Å": {"Pd–S": 2.098}, "Hirshfeld_charge_e": -0.26, "Hirshfeld_spin": 1.33}], "zero_point_energy_eV": 0.028, "harmonic_wavenumbers_cm⁻¹": "454", "atoms_Å": "Pd 0.000 0.000 0.000; S -1.645 0.517 1.194"}}, {"species": "PdS⁺", "spin": "quartet", "⟨S²⟩_in_ωB97M-V": 3.76, "spins_relaxed": ["doublet", "quartet"], "electronic_energies_of_other_low_spins_over_this_one_eV": {"doublet": {"ωB97M-V": 0.27, "PBE0-D3(BJ)": 0.25, "r²SCAN-D4": 0.23, "B2GP-PLYP-D3(BJ)": 0.27, "note": "This is a mixture of spins (⟨S²⟩ is 1.76 in ωB97M-V), so the pure doublet's gap may differ much."}}, "starts_relaxed": {"by DFT": 8}, "in_ωB97X-D3(BJ)": {"parts": [{"part": "Pd", "count": 1, "Hirshfeld_charge_e": 0.76, "Hirshfeld_spin": 1.11}, {"part": "S", "count": 1, "distances_Å": {"Pd–S": 2.131}, "Hirshfeld_charge_e": 0.24, "Hirshfeld_spin": 1.89}], "zero_point_energy_eV": 0.023, "harmonic_wavenumbers_cm⁻¹": "370", "atoms_Å": "Pd 0.000 0.000 0.000; S -1.680 0.507 1.208"}}, {"species": "PdS⁻", "spin": "doublet", "⟨S²⟩_in_ωB97M-V": 0.76, "spins_relaxed": ["doublet", "quartet"], "starts_relaxed": {"by DFT": 5}, "in_ωB97X-D3(BJ)": {"parts": [{"part": "Pd", "count": 1, "Hirshfeld_charge_e": -0.16, "Hirshfeld_spin": 0.35}, {"part": "S", "count": 1, "distances_Å": {"Pd–S": 2.149}, "Hirshfeld_charge_e": -0.84, "Hirshfeld_spin": 0.65}], "zero_point_energy_eV": 0.025, "harmonic_wavenumbers_cm⁻¹": "397", "atoms_Å": "Pd 0.000 0.000 0.000; S -1.695 0.512 1.219"}}], "notes_on_the_results": {"doubts": ["ωB97M-V is 0.46 eV from CCSD(T) for e⁻ + PdS → Pd + S⁻ (and over 0.35 eV for 2 more thresholds), so the main value is unsure.", "CCSD(T) is unsure, since its triples move it by 0.67 eV for e⁻ + PdS → Pd⁺ + S + 2 e⁻.", "The spin–orbit shift, which is only rough for a transition metal's ions, is 0.15 eV for e⁻ + PdS → Pd⁺ + S⁻ + e⁻ (and over 0.1 eV for 1 more threshold)."]}, "run_times": ["search over shapes, conformers and spins, with the learned potential OrbMol-v2 (2 atoms): 13 s on 4 vCPUs (AMD EPYC).", "ωB97X-D3(BJ) relaxations of a neutral species, with its vibrations, and its single points in four functionals and with spin–orbit coupling, and its ions at that structure, its Hartree–Fock orbitals and its dipole in small fields, in PySCF, 3 runs (1 to 2 atoms): 23 to 255 s each on 4 vCPUs (AMD EPYC).", "CCSD(T) in a quadruple-zeta basis, in PySCF, 3 runs (2 atoms): 67 to 256 s each on 8 vCPUs (AMD EPYC).", "ωB97X-D3(BJ) relaxations of a cation, with its vibrations, and its single points in four functionals and with spin–orbit coupling, in PySCF, 3 runs (1 to 2 atoms): 10 to 139 s each on 4 vCPUs (AMD EPYC).", "ωB97X-D3(BJ) relaxations of an anion, with its vibrations, and its single points in four functionals and with spin–orbit coupling, in PySCF, 3 runs (1 to 2 atoms): 16 to 198 s each on 4 vCPUs (AMD EPYC).", "CCSD(T) in a quadruple-zeta basis, in PySCF, 6 runs (1 atoms): 6 to 28 s each on 4 vCPUs (AMD EPYC)."]}